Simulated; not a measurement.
{"property": "core-level binding energies and their shifts (XPS)", "surface": "Si(100)-(2×1), with one NH₂ and one H on each dimer, and every NH₂ on the same side of the row", "species": "GaMe3 (trimethylgallium), adsorbed whole. Its Ga is bonded to 1 N of the surface.", "structure_from": "r²SCAN+rVV10 in our DFT code relaxed it, after a search with a learned potential. It's the lowest structure found in which the adsorbate stays whole, and its reactions, which may lead lower, weren't searched for. In that functional it lies at -1.00 eV from the clean slab and the free adsorbate.", "series": ["Core levels after adsorption of the compounds MMe3 on Si(100)-(2×1), with one NH₂ and one H on each dimer, and every NH₂ on the same side of the row, changing the central atom M", "Core levels after adsorption of GaMe3 on Si(100), changing how the surface is ended"], "slab": "The slab was cut from the bulk crystal, with 7 atomic layers and an H-capped back. The lowest 2 layers and their H are held. The top's arrangement is the lowest in DFT of several that annealing with the learned potential PET-MAD-S proposed. Here its cell has 56 Si, 37 H, 4 N, Ga and 3 C in all, on 1.18 nm², which makes 0.85 of the added species per nm².", "definition": "A binding energy is the energy that takes one electron out of that atom's core shell, with the other electrons relaxed and the nuclei held, as in the main line of an X-ray photoelectron spectrum (XPS). It counts from the clean face's vacuum level, with the substrate's own lines held where they are on the clean face, as spectra are aligned in practice. A measured spectrum counts from the sample's Fermi level, and so lies several eV lower, so it's the distances between the lines here, the substrate's included, that compare with one. A shift is this line less the other, so that a positive one is a higher binding energy. Its initial-state part is the change in the depth of the shell's Kohn–Sham level without a hole, and its final-state part is the rest, which is negative where the hole is better screened. Satellites, multiplets and vibrations are left out.", "method": "Plane-wave PAW DFT in VASP 6.6.1, in r²SCAN, HSE06 and PBEsol, all on that one structure, with a cutoff of 450 eV, real-space projectors, Gaussian smearing of 0.05 eV, a shifted 2×2 mesh, and the Coulomb kernel cut off across the vacuum. The PAW files are Si_GW, H, N_GW, Ga_d and C. Each energy is the difference of two self-consistent total energies, with and without the hole (ΔSCF). The hole is spherical and has no spin, and the rest of the core is frozen. The runs have no spin. The electron leaves the slab. Our own classical correction turns the thin slab, with a hole in every cell, into a thick solid with one hole. It treats the hole as a charge in a layered dielectric (after Komsa and Pasquarello, Phys. Rev. Lett. 110, 095505, 2013), whose permittivity is the slab's own answer to a field in r²SCAN. With a hole the bands' fillings are held, with few or no empty bands, so VASP's warnings of too few bands and of their order are expected. The energy is minimised until a step gains under 3 meV, or for at most 16 steps (twice, if those still gain over 30), in PBEsol from the ground state's orbitals, and then in each other functional from the last one's. That aims at the state which grows out of the ground state, though where the hole pulls an empty level down, electrons can drift into it. HSE06 took one point of that mesh, plus r²SCAN's change from there to the whole mesh. Charges are Bader's, from critic2, and count the hole's own. They're only a rough guide to a shift, since a hole makes its atom's basin swell, and the border between two atoms of one element moves easily. So a species' gain of Bader electrons overstates what the hole draws from the slab, most of all where its atom is bonded to the surface. A bond here is a distance within about 0.4 Å of the sum of two covalent radii.", "scale": "The calculation gives only differences, so each functional is made to match one measured line of each element, which no shift depends on: Ga 2p3/2 at 1116.4 eV from the Fermi level in gallium (as given by the X-Ray Data Booklet), with HSE06 made to match r²SCAN on GaMe3 gas instead; C 1s at 290.84 eV in CH4 gas (as given by Wang and Chong, 2025); N 1s at 405.52 eV in NH3 gas (as given by Jana and Herbert, 2023); Si 2p3/2 at 107.1 eV in SiH4 gas (our estimate from the 107.3 eV that Ozaki et al., 2016 give for Si 2p, which we take for the doublet's centre). ", "known_errors": "Our lab check was on bare and ended faces of Si, Ge, diamond and SiC, small organic molecules on Si and Ge, and bare III–V faces. r²SCAN missed 31 measured shifts between two lines of one element in one sample by 0.12 eV on average, or 25% of their mean size (HSE06 by 0.12 eV and PBEsol by 0.14 eV), and by 0.6 at most, and had the right sign in 24 of the 25 of 0.2 eV or more. It missed 6 distances between lines of unlike elements by 0.17 eV on average, or 0.06% (HSE06 by 0.16 eV and PBEsol by 0.24 eV), and by 0.3 at most. In a change of those from one species or surface to another it missed by 0.23 eV, or 25% of the changes' mean size. That met our own marks. It had no case like this one, with such a species on this sort of substrate, so these values' errors may be larger. The scale of Ga is set in a metallic crystal, and carries over to other materials less well. On such scales r²SCAN's binding energies of gases were off from measurements by -0.1 to +0.1 eV for Sn, -1.2 to -0.3 eV for Ti, -1.1 to -0.3 eV for Cr, +0.3 to +0.4 eV for Fe and +0.2 to +0.9 eV for Co (at most 0.3%), and no other element was tested. A distance between such a line and another element's has that error too, and shifts between like compounds should be surer. On the molecules by which we chose the PAW files, r²SCAN's shifts differed on average from those of all-electron PySCF, whose whole core relaxes, by 0.04 eV for Ga (2%; 4 molecules; 0.29 eV in the final-state part alone), 0.05 eV for C (1%; 10 molecules; 0.03 eV in the final-state part alone), 0.04 eV for N (1%; 8 molecules; 0.02 eV in the final-state part alone) and 0.18 eV for Si (7%; 6 molecules; 0.11 eV in the final-state part alone). In tests on a few insulators and semiconductors, a line moved by 0.03 eV on average and 0.16 at most with the holes twice as far apart, at the same coverage (21 holes, in PBEsol); by 0.03 eV on average and 0.10 at most with a thicker slab (9 holes, in PBEsol); by 0.01 eV on average and 0.08 at most with a finer k-mesh (15 holes, in PBEsol); by 0.03 eV on average and 0.13 at most with a cutoff of 600 eV and exact projectors (9 holes, in r²SCAN). No shift of a surface species from a free molecule was checked against measurements, and such a one also has the error of the face's vacuum level. The lines are for this coverage, and include the field of the species in the other cells. In three PBEsol tests outside metals, a quarter of the coverage moved a line by 0.14 to 0.37 eV, or 14 to 27% of the species' change to the vacuum level. A line also depends on its structure: bonds 0.02 Å shorter moved one molecule's Hf 4f by 0.22 eV.", "substrate": {"about": "Its own lines are of a hole on one atom near the clean slab's middle, which is only 6 Å under its outermost atoms, moved by their initial-state shifts to the mean of that element's atoms there.", "binding_energy_eV": {"Si 2p3/2": {"r²SCAN": 103.25, "HSE06": 103.36, "PBEsol": 103.39}}, "standard_deviation_of_those_atoms'_levels_in_r²SCAN_eV": {"Si": 0.16}, "electronic_permittivity_in_the_slab's_middle_in_r²SCAN": 11.6, "change_of_the_vacuum_level_from_the_clean_face's_in_r²SCAN_eV": 0.62}, "lines": [{"line": "Ga 2p3/2", "atom": "Ga1", "which_is": "Ga in GaMe3, bonded to 3 C, and to N of the surface", "atoms_like_it_with_itself": 1, "bond_lengths_ang": {"C": [1.98, 1.99, 1.99], "surface N": [2.15]}, "height_over_the_clean_face's_outermost_heavy_atom_ang": 1.7, "binding_energy_eV": {"r²SCAN": 1120.22, "HSE06": 1120.23, "PBEsol": 1120.1}, "shifts": [{"from": "free GaMe3's Ga bonded to 3 C", "eV": {"r²SCAN": -2.94, "HSE06": -2.93, "PBEsol": -2.98}, "initial-state_part_in_r²SCAN_eV": -1.41, "final-state_part_in_r²SCAN_eV": -1.53}], "in_r²SCAN": {"bader_charge_without_and_with_the_hole_e": [1.31, 1.58], "species'_gain_of_bader_electrons_with_the_hole": 0.16, "correction_for_the_hole's_images_already_included_eV": 3.16}}, {"line": "C 1s", "atom": "C2", "which_is": "C in GaMe3, bonded to 3 H and Ga", "atoms_like_it_with_itself": 3, "bond_lengths_ang": {"H": [1.09, 1.09, 1.1], "Ga": [1.99]}, "height_over_the_clean_face's_outermost_heavy_atom_ang": 1.5, "binding_energy_eV": {"r²SCAN": 287.38, "HSE06": 287.41, "PBEsol": 287.45}, "shifts": [{"from": "free GaMe3's C bonded to 3 H and Ga", "eV": {"r²SCAN": -2.2, "HSE06": -2.18, "PBEsol": -2.23}, "initial-state_part_in_r²SCAN_eV": -0.81, "final-state_part_in_r²SCAN_eV": -1.39}], "in_r²SCAN": {"bader_charge_without_and_with_the_hole_e": [-0.41, -1.2], "species'_gain_of_bader_electrons_with_the_hole": 0.09, "range_of_the_like_atoms'_initial-state_shifts_from_this_one_eV": [-0.19, 0.06], "correction_for_the_hole's_images_already_included_eV": 3.14}}, {"line": "N 1s", "atom": "N3", "which_is": "surface N bonded to 2 H and Si, and to Ga of the species", "atoms_like_it_with_itself": 1, "bond_lengths_ang": {"H": [1.02, 1.03], "Si": [1.81], "species Ga": [2.15]}, "hydrogen_bonds": ["donated to N, 2.28 Å from the H"], "height_over_the_clean_face's_outermost_heavy_atom_ang": -0.1, "binding_energy_eV": {"r²SCAN": 402.94, "HSE06": 402.99, "PBEsol": 402.9}, "in_r²SCAN": {"bader_charge_without_and_with_the_hole_e": [-1.63, -1.42], "correction_for_the_hole's_images_already_included_eV": 2.78}}], "agreement_of_the_functionals": {"shifts_whose_sign_they_agree_on": 2, "shifts_whose_sign_they_disagree_on": 0, "their_mean_span": "0.05 eV, or 2% of the shifts' mean size"}, "clean_face's_top_atoms'_binding_energies_in_r²SCAN_eV": ["N bonded to 2 H and Si, 0.0 Å deep: 402.50"], "structure": {"about": "In Å, with z along the outward normal. The atoms with lines are numbered, and the rest of the species and the slab's nearest atoms follow.", "cell_ang": [[10.872, 0.0, 0.0], [0.0, 10.872, 0.0], [0.0, 0.0, 25.0]], "atoms": ["Ga1 0.00 0.00 0.00", "C2 -1.92 0.48 -0.22", "N3 0.69 0.94 -1.80", "C 1.05 1.09 1.28", "H 2.12 0.94 1.14", "H 0.82 0.82 2.31", "H 0.84 2.16 1.17", "H -2.10 1.51 0.11", "H -2.59 -0.16 0.37", "H -2.24 0.42 -1.26", "C 0.57 -1.90 -0.19", "H 0.53 -2.26 -1.22", "H 1.60 -2.01 0.14", "H -0.04 -2.58 0.41", "H -0.05 1.63 -1.93", "H 1.51 1.50 -1.52", "Si 1.05 0.20 -3.41", "H -1.70 -2.16 -1.01", "H -3.17 -1.81 -1.64", "H 0.37 -4.71 -1.99", "H 3.15 -1.86 -1.96", "N -2.37 -2.43 -1.72", "H -2.31 3.52 -2.00", "H -5.06 0.78 -1.99", "Si 0.01 -4.29 -3.37", "Si -1.74 -2.62 -3.33", "Si 2.74 -1.53 -3.36", "N 3.18 3.04 -1.72", "Si 1.98 1.94 -4.69", "H 3.87 2.93 -0.98", "H 2.59 3.83 -1.51", "Si -0.79 -0.78 -4.52"]}, "run_times": ["the ground state of a slab in VASP, in PBEsol and then r²SCAN, with its answer to a field (101 atoms): 574 s on 16 vCPUs (Intel Xeon).", "the ground state of a slab in VASP, in PBEsol and then r²SCAN and then HSE06 (101 atoms): 646 s on 16 vCPUs (AMD EPYC).", "a core hole of a slab in VASP, in PBEsol and then r²SCAN, 3 runs (101 atoms): 282 to 352 s each on 16 vCPUs (AMD EPYC, Intel Xeon).", "a core hole of a slab in VASP, in PBEsol and then r²SCAN and then HSE06, 3 runs (101 atoms): 363 to 600 s each on 16 vCPUs (AMD EPYC, Intel Xeon)."]}